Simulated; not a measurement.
{"formula": "Cu2InGaSe4", "space_group": "I-42m", "property": "Seebeck coefficient against doping and temperature", "of": {"carriers": "electrons"}, "method": {"name": "Boltzmann equation at a constant relaxation time, on HSE06's bands with spin–orbit coupling, as our own script fitted them to its levels and r²SCAN's", "program": "The DFT code and BoltzTraP2 26.3.1", "known_error": "In our tests on five undoped semimetals at 300 K, it had the wrong sign in two, and missed the measured coefficients by 8 to 79 μV/K, while it gave another, Fe₂VAl, a false gap of about 1 eV. In later tests with the DFT code on ScAs and WSi₂, whose bands overlap by over 1 eV, it had the right signs, and missed their small coefficients by up to 7 μV/K. In our tests on 16 doped crystals with gaps under 1 eV in r²SCAN, it missed 66 measured coefficients by 20 μV/K in the median, and nine in ten by under 70."}, "notes": ["BoltzTraP2 interpolated the bands from 137 k-points that symmetry leaves distinct, and misses further points near the edges by about 2 meV.", "Each mass is that of one parabolic band with as many electrons and the same conductivity or Seebeck coefficient. Those are of the electrons alone, and count the undoped crystal's own among them.", "The values without an axis are for grains of all orientations side by side.", "While one sign of carrier conducts, the coefficient depends on how the relaxation time changes with energy, and not on its length. The second set of values has scattering in proportion to the density of states, which in doped crystals missed measurements by more, nearly always falling short, and sometimes had the wrong sign.", "Doping only moves the Fermi level in the static crystal's bands, which is crude at 10²¹ per cm³. Phonon drag and polarons are left out, and whether the crystal can be so doped or so heated isn't calculated.", "The remaining notes are on the crystal's structure and ground state.", "r²SCAN puts Cu's and Ag's filled d levels too high, so such a compound's gap is typically 0.6 to 1.1 eV too narrow, and can close."], "caution": "Some of these results are doubtful; see the notes after them.", "structure": {"cell": {"a": 5.708, "c": 11.356}, "sites": [["Cu", "4d", 0, 0.5, 0.25], ["In", "2a", 0, 0, 0], ["Ga", "2b", 0, 0, 0.5], ["Se", "8i", 0.2359, 0.2359, 0.3658]], "relaxed_in": "r²SCAN", "starting_structure": "a calculated one from the Alexandria database"}, "values": {"net_doping_per_cm3": [1e+18, 1e+19, 1e+20, 1e+21], "seebeck_coefficient_microvolt_per_K": {"300 K": [-203, -68, -33, null], "600 K": [-295, -128, -65, null], "900 K": [-349, -181, -97, null]}, "seebeck_coefficient_with_scattering_by_density_of_states_microvolt_per_K": {"300 K": [-150, -31, 22, null], "600 K": [-232, -70, 17, null], "900 K": [-282, -107, 7, null]}, "seebeck_coefficient_by_axis_microvolt_per_K": {"a": {"300 K": [-204, -68, -34, null], "600 K": [-296, -128, -67, null], "900 K": [-351, -183, -99, null]}, "c": {"300 K": [-201, -67, -32, null], "600 K": [-293, -126, -62, null], "900 K": [-347, -178, -92, null]}}, "conductivity_over_relaxation_time_1e18_per_ohm_m_s": {"300 K": [0.26, 2.2, 13, null], "600 K": [0.23, 2.0, 13, null], "900 K": [0.21, 1.9, 12, null]}, "conductivity_over_relaxation_time_by_axis_1e18_per_ohm_m_s": {"a": {"300 K": [0.26, 2.2, 13, null], "600 K": [0.23, 2.0, 13, null], "900 K": [0.21, 1.9, 13, null]}, "c": {"300 K": [0.26, 2.1, 12, null], "600 K": [0.23, 2.0, 12, null], "900 K": [0.21, 1.8, 12, null]}}, "undoped_seebeck_coefficient_microvolt_per_K": {"600 K": -469, "900 K": -299}, "undoped_seebeck_coefficient_with_scattering_by_density_of_states_microvolt_per_K": {"600 K": -652, "900 K": -426}, "undoped_seebeck_coefficient_by_axis_microvolt_per_K": {"a": {"600 K": -464, "900 K": -295}, "c": {"600 K": -480, "900 K": -307}}, "undoped_conductivity_over_relaxation_time_1e18_per_ohm_m_s": {"600 K": 0.0017, "900 K": 0.043}, "undoped_conductivity_over_relaxation_time_by_axis_1e18_per_ohm_m_s": {"a": {"600 K": 0.0018, "900 K": 0.043}, "c": {"600 K": 0.0017, "900 K": 0.041}}, "undoped_carriers_of_each_sign_per_cm3": {"600 K": 6400000000000000.0, "900 K": 1.8e+17}, "fermi_level_above_the_conduction_band_bottom_eV": {"300 K": [0.02, 0.15, 0.5, null], "600 K": [-0.04, 0.13, 0.47, null], "900 K": [-0.12, 0.09, 0.45, null]}, "conductivity_mass_in_electron_masses": {"300 K": [0.11, 0.13, 0.22, null], "600 K": [0.12, 0.14, 0.22, null], "900 K": [0.14, 0.15, 0.23, null]}, "seebeck_mass_in_electron_masses": {"300 K": [0.098, 0.11, 0.24, null], "600 K": [0.11, 0.11, 0.24, null], "900 K": [0.12, 0.13, 0.25, null]}, "highest_power_factor_over_relaxation_time_1e10_W_per_m_K2_s": {"300 K": 1.4, "600 K": 6.0, "900 K": 14}, "doping_at_that_power_factor_per_cm3": {"300 K": 1e+20, "600 K": 1e+20, "900 K": 1e+20}, "seebeck_coefficient_at_that_power_factor_microvolt_per_K": {"300 K": -33, "600 K": -66, "900 K": -94}, "with_a_coefficient_of_at_least_100_microvolt_per_K": {"highest_power_factor_over_relaxation_time_1e10_W_per_m_K2_s": {"300 K": 1.2, "600 K": 3.3, "900 K": 9.9}, "doping_at_that_power_factor_per_cm3": {"300 K": 3e+18, "600 K": 9e+18, "900 K": 7e+19}, "seebeck_coefficient_at_that_power_factor_microvolt_per_K": {"300 K": -131, "600 K": -132, "900 K": -100}}, "gap_of_these_bands_eV": 0.78}, "ground_state": {"method": "r²SCAN", "program": "dft", "energy_above_hull_meV_per_atom": 5, "magnetic_order": "none"}, "notes_on_the_results": {"notes": ["The bands are r²SCAN's, corrected by a fit to HSE06's own levels at 51 k-points. Near the edges the fit misses a point that is left out of it by about 8 meV, on average.", "The bands have a gap of 0.78 eV, against a gap of 0.08 eV in r²SCAN with spin–orbit coupling. HSE06 was made self-consistent on a thin k-mesh, which can widen a narrow gap by about 0.05 eV.", "Within 0.3 eV of their bottom, the conduction bands have minima at Γ (one valley). Near the valence band's top the fit misses one of HSE06's own levels by 25 meV.", "The undoped values hang on the gap, and the coefficient above all on the assumption that electrons and holes have the same relaxation time. At 600 K they hold only for a perfect crystal, since a real one's defects can outnumber so few carriers. At 300 K the gap is too wide for the sums to give them.", "A null Seebeck coefficient at one doping is where the Fermi level would lie over 0.5 eV beyond the gap, which wasn't calculated.", "The highest power factor is sought among the dopings of 10¹⁷ to 10²¹ per cm³ that give the coefficient the carriers' own sign, and leave the Fermi level within 0.5 eV of the gap. At 300, 600 and 900 K it is still rising at one of those limits. At 300, 600 and 900 K its coefficient is under 100 μV/K in size, so the carriers' own conduction of heat would leave a poor thermoelectric."]}, "run_times": {"this_property": ["r²SCAN+SOC single point with band energies, 4 runs (8 atoms, 5×5×5 k-mesh): from 14 s (bands at 12 k-points) to 33 s (bands at 76 k-points) on 16 vCPUs (AMD EPYC), summing to 82 s.", "r²SCAN+SOC single point with band energies, 2 runs (8 atoms, 5×5×5 k-mesh): 28 s (bands at 5 k-points) and 30 s (bands at 4 k-points) on 4 vCPUs (AMD EPYC).", "Gaussian-process model of a hybrid's correction to the bands, 4 runs: 1 to 2 s each on 4 vCPUs (AMD EPYC), summing to 5 s.", "HSE06+SOC single point with band energies, 3 runs (8 atoms, 16 k-points, light settings): from 90 s to 1.7 min (both of those: bands at 14 k-points) on 16 vCPUs (AMD EPYC), summing to 5.0 min.", "BoltzTraP2, band interpolation and Boltzmann transport (8 atoms, 8 bands, 137 irreducible k-points): 8 s on 4 vCPUs (AMD EPYC).", "BoltzTraP2, band interpolation and search for valleys (8 atoms, 8 bands, 137 irreducible k-points): 8 s on 4 vCPUs (AMD EPYC).", "Together these used 1.8 vCPU-hours."]}}